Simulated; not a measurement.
{"formula": "V3SeBr7", "space_group": "Cm", "property": "effective masses", "method": {"name": "r²SCAN+U+rVV10 without spin–orbit coupling or phonons, as the bare bands' conductivity masses, averaged over each edge's carriers at 300 K", "program": "The DFT code and BoltzTraP2 26.3.1"}, "notes": ["The layers lie in the ab plane.", "A carrier's mass is the harmonic mean over directions.", "The distance to the next band is the least at one k-point, among the states within 0.1 eV of the edge.", "A density-of-states mass is that of one band with both spins which would hold as many carriers.", "The moments are held in their order, which a real crystal may have lost at 300 K. Another order, even of nearly the same energy, can halve or double a heavy mass.", "These masses can depend strongly on the U, and with the same U two codes differed by a quarter in one of our tests. Real carriers in such a crystal may hop as small polarons, which are left out.", "Coordinates of k are in the reciprocal axes of the conventional cell.", "The remaining notes are on the crystal's structure and ground state.", "In our tests on five chlorides and bromides, the gap in r²SCAN with a U was up to 1.5 eV too narrow.", "r²SCAN+U+rVV10 can choose the wrong magnetic order, or give one to a crystal that really has none.", "With a U, an order of the d orbitals can distort a crystal far more than it really does."], "caution": "Some of these results are doubtful; see the notes after them.", "values": {"electron_mass_mₑ": 12, "electron_masses_by_direction_mₑ": {"at 17° from a": 7.8, "at 17° from the normal to the ab plane": 13, "along b": 17}, "electron_mass_within_layers_mₑ": 11, "electron_density_of_states_mass_mₑ": 6.2, "effective_density_of_conduction_states_at_300_K_per_cm3": 3.8e+20, "conduction_bottom_at": "Γ", "distance_to_the_next_conduction_band_of_its_spin_eV": 0.05, "distance_to_the_conduction_bottom_of_the_other_spin_eV": 1.12, "hole_mass_mₑ": 4.3, "hole_masses_by_direction_mₑ": {"at 15° from c": 2.4, "at 15° from the normal to the bc plane": 4.1, "along b": 28}, "hole_mass_within_layers_mₑ": 6.9, "hole_density_of_states_mass_mₑ": 3.6, "effective_density_of_valence_states_at_300_K_per_cm3": 1.7e+20, "valence_top_at": "zone-boundary point k = (1, 0, 0)", "distance_to_the_next_valence_band_of_its_spin_eV": 0.03, "distance_to_the_valence_top_of_the_other_spin_eV": 0.48}, "structure": {"cell": {"a": 12.929, "b": 7.296, "c": 6.07, "beta": 90.46}, "sites": [["V", "2a", 0, 0, 0], ["V", "4b", 0.2462, 0.239, 0.9969], ["Se", "2a", 0.163, 0, 0.7663], ["Br", "2a", 0.3271, 0, 0.249], ["Br", "2a", 0.6674, 0, 0.7711], ["Br", "2a", 0.8305, 0, 0.2482], ["Br", "4b", 0.083, 0.2431, 0.2396], ["Br", "4b", 0.4129, 0.2541, 0.7712]], "relaxed_in": "r²SCAN+U+rVV10 (U = 1 eV on V)", "starting_structure": "a calculated one, made by putting other elements into a structure from the Materials Project or the Crystallography Open Database and relaxing it with the learned potential PET-OMat"}, "ground_state": {"method": "r²SCAN+U+rVV10", "program": "dft", "energy_above_hull_meV_per_atom": 57, "magnetic_order": "ferromagnetic", "kind_of_order_is_decided_in_this_method": false}, "notes_on_the_results": {"notes": ["HSE06 puts the conduction bottom at zone-boundary point k = (0, 0, 0.5), so the electrons' masses may differ from these.", "HSE06 puts the valence top near k = (1, 0.33, 0), so the holes' masses may differ from these.", "The gap of these bands, 0.91 eV, is well under HSE06's, 2.03, but HSE06 can overstate the gaps of such compounds, so either may be the nearer.", "The remaining notes are on the crystal's structure and ground state.", "The crystal's relaxation began in space group P3m1 with 11 atoms in the primitive cell, and didn't keep that symmetry.", "The magnetic order is undecided, since an order that lay near or below parallel spins in rougher runs has no final run on this structure."], "on_the_method": {"known_error": "We have no test on magnets or on bands as narrow as its electrons' and holes', whose masses depend strongly on the functional and the U, and whose real carriers often hop as small polarons."}}, "run_times": {"this_property": ["r²SCAN+U+rVV10 single point with band energies, 6 runs (11 atoms, 144 k-points, spin-polarised): from 18 s (bands at 1 k-point) to 74 s (bands at 320 k-points) on 16 vCPUs, summing to 4.2 min.", "BoltzTraP2, band interpolation and Boltzmann transport (11 atoms, 8 bands, 351 irreducible k-points): 5 s on 4 vCPUs (AMD EPYC).", "Together these used 68 vCPU-minutes."]}}